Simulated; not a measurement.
{"formula": "FeIrS4", "space_group": "P2_1/c", "property": "Mössbauer parameters", "of": {"nucleus": "193Ir"}, "method": {"name": "r²SCAN", "program": "dft", "known_error": "These runs use the DFT code's usual PAW data, as the ground state did."}, "notes": ["The hyperfine field rests on the calculated magnetic order, leaves out its orbital and dipolar parts, which can be as large, and isn't given as a value. It has hardly been tested at this nucleus, and may be several times off.", "Spin–orbit coupling is left out, which can move the gradients at and beside Ir. In our tests it moved some heavy elements' by next to nothing, and Bi's in Bi₂Se₃ by over half.", "The gradients are those of the magnetic state, whose order, uneven filling of the orbitals or slight distortion can give a site a gradient or an asymmetry that the structure's symmetry forbids.", "Where the asymmetry is near 1, the signs and Vzz's axis say little.", "The remaining notes are on the crystal's structure and ground state.", "Without a U, r²SCAN can turn an insulating sulfide or selenide with moments into a metal, as r²SCAN did GaV₄S₈ in our tests, though most such metals had no gap in HSE06 either."], "caution": "The crystal's structure or ground state is in some doubt; see the notes after the results.", "values": {"sites": {"Ir": {"isomer_shift_mm_per_s": -0.51, "quadrupole_splitting_mm_per_s": -0.7, "Vzz_1e21_V_per_m2": -4.09, "asymmetry": 0.82, "Vzz_axis": "at 47° to its shortest bond (to S)", "contact_hyperfine_field_T": null}}}, "structure": {"cell": {"a": 5.554, "b": 5.546, "c": 5.556, "beta": 90.54}, "sites": [["Fe", "2a", 0, 0, 0], ["Ir", "2d", 0.5, 0, 0.5], ["S", "4e", 0.1121, 0.1261, 0.626], ["S", "4e", 0.3655, 0.6177, 0.6178]], "relaxed_in": "r²SCAN", "starting_structure": "a guess, made by putting other elements into a structure that a learned potential had relaxed, and scaling its cell"}, "ground_state": {"method": "r²SCAN", "program": "dft", "energy_above_hull_meV_per_atom": 82, "magnetic_order": "ferromagnetic", "kind_of_order_is_decided_in_this_method": false}, "notes_on_the_results": {"notes": ["The parameters are for atoms at rest. Velocities are for the γ ray of 73 keV. The splitting has the sign of eQVzz, for the ground level's tabulated quadrupole moment Q of +751 mb (Stone, IAEA, INDC(NDS)-0833, 2021).", "At Ir the calculation gives a contact hyperfine field of +1.7 T, counted as positive along the crystal's net spin moment.", "By Löwdin's projections in the DFT code, Ir's d orbitals hold 7.85 electrons, and dxy + dx²−y² − (dxz + dyz)/2 − dz² is −0.13, with z along the axis of Vzz. These counts move charge from anions to cations, so they compare only between sites with like neighbours, and to about 0.03 electron. A positive imbalance makes Vzz more positive, but uneven p orbitals, which aren't counted, often outweigh it.", "The isomer shift is against Ir metal, from the density at the nucleus by a straight line that is fitted to the measured shifts of 7 sites. So few sites make the known error itself unsure, and five of them are complex ions, which we calculated in salts of our own choice.", "The remaining notes are on the crystal's structure and ground state.", "The magnetic order is undecided, since the lowest states are too close to rank with confidence. DFT often gives a metal weak moments that the real one lacks, so this one's may not be real."]}, "run_times": {"this_property": ["r²SCAN single point with electric field gradients (12 atoms, 1,024 k-points, spin-polarised): 85 s on 16 vCPUs (Intel Xeon).", "r²SCAN single point with electric field gradients on a coarser k-mesh as a check (12 atoms, 540 k-points, spin-polarised): 41 s on 16 vCPUs (Intel Xeon).", "r²SCAN single point (12 atoms, 540 k-points, spin-polarised): 2.0 min on 16 vCPUs (Intel Xeon).", "Together these used 65 vCPU-minutes."]}}